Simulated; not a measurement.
{"formula": "Re2O7", "space_group": "P2_12_12_1", "property": "one free layer's structure and bands, and the energy to peel it off the crystal", "method": {"name": "r²SCAN+rVV10, with HSE06 for the gap that is marked so", "program": "dft", "known_error": "In our tests its exfoliation energies lay within the wide scatter of measurements for three crystals and 35% under the one measurement for a fourth, the gaps of 11 monolayers were on average a fifth narrower than tunnelling spectra give on a substrate (which itself narrows them), and the ionisation energies of three dichalcogenides were within 0.15 eV of the usual values on a substrate, so that with the narrow gaps their affinities came out 0.4 to 0.6 eV too large, while wide-gap BN's ionisation energy was 1.5 eV too small. Those tests were all without HSE06."}, "notes": ["Energies are for each Å² that the layer has in the crystal.", "X lies along the layer's a, and Y along its b.", "The layer's other figures leave out spin–orbit coupling.", "The shortest contact between the crystal's layers is O–O.", "The layer was relaxed with about 14 Å of vacuum between its images, keeping its symmetry, and wasn't tested for distortions or unstable vibrations. Its cell is converged to about 0.3% by its stress, with any steps made between relaxations in fixed cells.", "The space group and the ground state are the bulk crystal's, as are the sizes of the errors in the later notes, though their warnings about the method hold for the layer too.", "The remaining notes are on the crystal's structure and ground state.", "The gap in r²SCAN+rVV10 is typically 20 to 30% too narrow, by our tests.", "With spin–orbit coupling a gap in r²SCAN+rVV10 is usually too narrow, so it needn't be nearer the real one than the gap without."], "caution": "Some of these results are doubtful; see the notes after them.", "values": {"exfoliation_energy_meV_per_Å2": 21.8, "exfoliation_energy_meV_per_atom": 40, "layer_band_gap_eV": 3.13, "layer_gap_is_direct": null, "layer_least_direct_gap_eV": 3.14, "layer_least_direct_gap_at": "Γ", "layer_band_gap_hse06_eV": 4.1, "layer_band_gap_with_spin_orbit_eV": 3.07, "layer_ionisation_energy_eV": 9.18, "layer_electron_affinity_eV": 6.05, "layer_magnetic_order": "none", "layer_thickness_between_outermost_nuclei_Å": 6.94, "layer_strain_when_freed_percent": {"least": -2.8, "greatest": -0.5}, "layer_spacing_in_the_crystal_Å": 7.51, "shortest_contact_between_layers_Å": 2.83}, "structure": {"free_layer": {"layer_group_in_its_standard_setting": "p2_1/b11", "cell": {"a": 5.364, "b": 11.965, "gamma": 90.0}, "columns": ["element", "x", "y", "height_Å"], "atoms": [["Re", 0.3326, 0.1435, -1.883], ["Re", 0.8326, 0.3565, -1.883], ["Re", 0.413, 0.5932, -1.608], ["Re", 0.913, 0.9069, -1.608], ["Re", 0.087, 0.0931, 1.608], ["Re", 0.587, 0.4069, 1.608], ["Re", 0.1674, 0.6435, 1.883], ["Re", 0.6674, 0.8565, 1.883], ["O", 0.287, 0.1865, -3.468], ["O", 0.787, 0.3135, -3.468], ["O", 0.2881, 0.656, -2.963], ["O", 0.7881, 0.844, -2.963], ["O", 0.0091, 0.4739, -2.084], ["O", 0.5091, 0.0261, -2.084], ["O", 0.012, 0.046, -1.984], ["O", 0.512, 0.454, -1.984], ["O", 0.0555, 0.2594, -1.306], ["O", 0.5555, 0.2406, -1.306], ["O", 0.1787, 0.8377, -1.227], ["O", 0.6787, 0.6623, -1.227], ["O", 0.2252, 0.6013, -0.153], ["O", 0.7252, 0.8987, -0.153], ["O", 0.2748, 0.1013, 0.153], ["O", 0.7748, 0.3987, 0.153], ["O", 0.3213, 0.3377, 1.227], ["O", 0.8213, 0.1623, 1.227], ["O", 0.4445, 0.7594, 1.306], ["O", 0.9445, 0.7406, 1.306], ["O", 0.488, 0.546, 1.984], ["O", 0.988, 0.954, 1.984], ["O", 0.4909, 0.9739, 2.084], ["O", 0.9909, 0.5261, 2.084], ["O", 0.2119, 0.156, 2.963], ["O", 0.7119, 0.3441, 2.963], ["O", 0.213, 0.6865, 3.468], ["O", 0.713, 0.8135, 3.468]], "relaxed_in": "r²SCAN+rVV10"}, "bulk_crystal": {"cell": {"a": 5.391, "b": 12.309, "c": 15.021}, "sites": [["Re", "4a", 0.0758, 0.2341, 0.1339], ["Re", "4a", 0.0767, 0.4805, 0.8735], ["Re", "4a", 0.1671, 0.0282, 0.8564], ["Re", "4a", 0.1775, 0.7771, 0.1353], ["O", "4a", 0.018, 0.2563, 0.272], ["O", "4a", 0.0229, 0.5072, 0.738], ["O", "4a", 0.0259, 0.2133, 0.0242], ["O", "4a", 0.0173, 0.4479, 0.9809], ["O", "4a", 0.0471, 0.7296, 0.0404], ["O", "4a", 0.0315, 0.9854, 0.9518], ["O", "4a", 0.0597, 0.294, 0.6551], ["O", "4a", 0.0715, 0.0451, 0.3401], ["O", "4a", 0.2295, 0.0844, 0.6266], ["O", "4a", 0.2349, 0.8341, 0.3611], ["O", "4a", 0.2364, 0.409, 0.3825], ["O", "4a", 0.2124, 0.6214, 0.3415], ["O", "4a", 0.214, 0.8702, 0.6602], ["O", "4a", 0.2612, 0.3457, 0.1339]], "relaxed_in": "r²SCAN+rVV10", "starting_structure": "a measured one from the Crystallography Open Database"}}, "ground_state": {"method": "r²SCAN+rVV10", "program": "dft", "energy_above_hull_meV_per_atom": 0, "magnetic_order": "none"}, "notes_on_the_results": {"notes": ["The layer's gap comes out indirect, with its valence top at Γ and its conduction bottom at a point 0.7 of the way from Γ to Y, but by under 0.1 eV, too little for the method to settle.", "In HSE06, by the DFT code, at the same positions and without spin–orbit coupling, the layer's gap is 4.10 eV, direct or nearly so. The crystal's gap in HSE06 is 4.14 eV.", "In the DFT code's r²SCAN+rVV10, the layer's gap is 3.07 eV with spin–orbit coupling and 3.13 eV without.", "The remaining notes are on the crystal's structure and ground state.", "The ground state's band edges weren't searched for again with spin–orbit coupling, so its gap with that may be too wide."]}, "run_times": {"this_property": ["r²SCAN+rVV10 single point, 12 runs: from 19 s to 89 s (both of those: 72 atoms, 20 k-points) on 16 vCPUs, summing to 8.0 min.", "r²SCAN+rVV10 relaxation in a fixed cell, 6 runs (36 atoms, 10 k-points, cell with vacuum): from 31 s (5 steps) to 62 s (9 steps) on 16 vCPUs (Intel Xeon), summing to 5.0 min.", "r²SCAN+rVV10 single point with band energies, 4 runs (36 atoms, cell with vacuum): from 32 s (8 k-points, bands at 22 k-points) to 83 s (8 k-points, bands at 46 k-points) on 16 vCPUs (Intel Xeon), summing to 3.8 min.", "HSE06 single point with band energies, 2 runs: 69 s (36 atoms, 4 k-points, bands at 2 k-points, cell with vacuum) and 72 s (72 atoms, 6 k-points, bands at 3 k-points) on 32 vCPUs (Intel Xeon).", "r²SCAN+rVV10+SOC single point with band energies (36 atoms, 6 k-points, bands at 14 k-points, cell with vacuum): 77 s on 16 vCPUs (Intel Xeon).", "Together these used 6.1 vCPU-hours."]}}